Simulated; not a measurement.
{"formula": "YInTe2", "space_group": "P3m1", "property": "refractive index and optical absorption", "method": {"name": "r²SCAN+rVV10 by independent particles, moved to HSE06's gap, without excitons, local fields, phonons or spin–orbit coupling", "program": "dft", "known_error": "In our tests on 54 crystals with direct gaps over 1.2 eV, it missed the refractive index measured below the gap by 3% on average, while Abbe numbers were about a quarter too high, and absorption near the edge was often only half the measured."}, "notes": ["If p, d or f levels of Te form a band edge, spin–orbit coupling mixes them, which can brighten a weak or forbidden transition, though not one that parity forbids, and can shrink the spread between polarisations.", "The onsets share the error of HSE06's gap. In our tests on 150 semiconductors to which it gave 1 to 4 eV, HSE06 missed the measured gap by 0.3 eV on average, and was up to about 1 eV too narrow in ionic ones.", "Coordinates of k are in the reciprocal axes of the conventional cell.", "The remaining notes are on the crystal's structure and ground state.", "Without spin–orbit coupling, a narrow gap in r²SCAN+rVV10 of a compound of Sb, Te, Hg or Tl can be too wide as well as too narrow.", "With spin–orbit coupling a gap in r²SCAN+rVV10 is usually too narrow, so it needn't be nearer the real one than the gap without."], "caution": "Some of these results are doubtful; see the notes after them.", "values": {"refractive_index_at_long_wavelengths": 2.98, "electronic_permittivity": 8.87, "refractive_index_at_589_nm": 3.88, "refractive_index_at_589_nm_by_polarisation": {"across c": 3.53, "along c": 4.51}, "birefringence_at_long_wavelengths": 0.277, "birefringence_at_589_nm": 0.988, "abbe_number": null, "onset_of_direct_absorption_at_1_per_μm_eV": 2.11, "onset_above_band_gap_eV": 1.09, "onset_of_direct_absorption_at_10_per_μm_eV": 2.28, "direct_absorption_at_589_nm_per_μm": 0.96, "efficiency_of_an_ideal_solar_cell_0.5_μm_thick_by_direct_absorption_percent": 7.9}, "structure": {"cell": {"a": 4.362, "c": 9.037}, "sites": [["Y", "1a", 0, 0, 0], ["In", "1b", "1/3", "2/3", 0.4353], ["Te", "1b", "1/3", "2/3", 0.8174], ["Te", "1c", "2/3", "1/3", 0.211]], "relaxed_in": "r²SCAN+rVV10", "starting_structure": "a calculated one from the Alexandria database"}, "ground_state": {"method": "r²SCAN+rVV10", "program": "dft", "energy_above_hull_meV_per_atom": 120, "magnetic_order": "none"}, "notes_on_the_results": {"notes": ["Every transition is moved up by 0.33 eV, which makes the least direct gap 2.10 eV, as in HSE06. The band gap in HSE06 is 1.02 eV, and without phonons nothing is absorbed between the two.", "The transition across r²SCAN+rVV10's least direct gap, at a point near k = (0.11, 0, 0.48), is weak: its Kane energy 2|p|²/m is 0.58 eV, as a mean over polarisations (0.04 across c and 1.7 along c). The first transition at that point whose mean Kane energy is 1 eV or more lies 0.27 eV higher.", "Some polarisation reaches 1 per μm at 2.10 eV, and at 2.18 eV all of them do, a spread of 0.09 eV. By axis, it is first reached at 2.18 eV across c and 2.10 eV along c.", "Up to 9 eV, the mean ε₂, smoothed by 0.1 eV, has peaks of 17 at 3.1 eV and 14 at 4.3 eV.", "Light of 589 nm lies above the direct gap, so the index there is the real part of a complex one, which we haven't tested and which can change fast with the wavelength. The mean index rises by 0.6109 from 656 to 486 nm, for an Abbe number of 4.7, which doesn't count, since the crystal absorbs at or near those wavelengths.", "Sunlight (AM1.5G) offers 47.1 mA/cm² above the band gap of 1.02 eV, of which a film 500 nm thick on a mirror, with no reflection at its front, absorbs 12.4 by direct transitions. With only the radiative loss of a perfect absorber with that gap, a film's efficiency would be 7.9%. With so indirect a gap a real film also absorbs with a phonon's help, as silicon does, and could be far more efficient.", "Spin–orbit coupling, which is left out, narrows the least direct gap by 0.20 eV, and may move the onsets by as much. The absorption at 589 nm could then be much stronger.", "The remaining notes are on the crystal's structure and ground state.", "Another structure of this formula, one built by analogy with a form of TlYTe₂, in space group R-3m, lies 102 meV per atom below the crystal."]}, "run_times": {"this_property": ["HSE06 single point with band energies (4 atoms, 108 k-points, bands at 5 k-points): 34 s on 16 vCPUs (Intel Xeon).", "r²SCAN+rVV10 single point with independent-particle optics (4 atoms, 243 k-points, 59 bands, k·p interpolation between the k-points): 20 s on 4 vCPUs (Intel Xeon).", "r²SCAN+rVV10 single point with independent-particle optics (4 atoms, 243 k-points, 1 k-point for the optics, 15 empty bands): 26 s on 4 vCPUs (Intel Xeon).", "Together these used 12 vCPU-minutes."]}}